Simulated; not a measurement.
{"formula": "YZnAl", "space_group": "P-6m2", "property": "optical response and colour of a metal", "method": {"name": "r²SCAN", "program": "dft", "known_error": "In our tests on 21 metals, its reflectance near 633 nm missed the measured one by 4 percentage points in the median, but by 19 to 28 in copper, TiN and AuAl₂, and in an earlier test by 38 in VN."}, "notes": ["The spectrum is that of independent particles, without local fields or spin–orbit coupling. The free electrons' damping isn't calculated, but taken as 0.1 eV. The transitions between bands are smeared by 0.1 eV, and their lifetimes, which would smooth peaks and dips, are left out.", "A reflectance is a flat surface's at normal incidence, and the colour is that of its mirror reflection in daylight. They and ε are means over polarisations. The film is free-standing and has that mean ε, and the sunlight is AM1.5G. The sphere is far smaller than the wavelength, and a value for a range is a mean over photon energy. The dip is the lowest clear local minimum from 390 to 750 nm, and its place is only rough.", "The lowest plasmon is taken as the first energy at which ε₁ rises through zero with an ε₂ under 2, or under 5 if that zero is sharp. The strongest peak of energy loss can lie far higher. Over 8 eV ε₁ often grazes zero, so the plasmon can be many eV wide, and another zero could have counted. Its energy hasn't been tested against measurement."], "values": {"unscreened_plasma_energy_of_free_electrons_eV": 4.94, "least_unscreened_plasma_energy_over_polarisations_eV": 4.64, "polarisation_of_plasmon_and_onset": "along c", "lowest_plasmon_eV": 13.76, "interband_onset_eV": 0.34, "reflectance_percent": {"450 nm": 38, "550 nm": 43, "633 nm": 51, "650 nm": 53}, "permittivity_at_633_nm": {"ε1": -3.1, "ε2": 12}, "dip_in_reflectance": {"wavelength_nm": 480, "reflectance_percent": 34}, "interband_ε2": {"0.5 eV": 20, "0.75 eV": 22, "1 eV": 17, "1.25 eV": 26, "1.5 eV": 23, "2 eV": 12, "3 eV": 13, "5 eV": 8.2}, "plasmonic_quality_−ε1/ε2_at_633_nm": 0.26, "colour_CIELAB": {"L*": 72, "a*": 6, "b*": 7, "C*": 9}, "sunlight_absorbed_by_an_opaque_piece_percent": 45, "daylight_through_a_10_nm_film_percent": 41, "width_of_hyperbolic_range_eV": 0.0, "absorption_of_a_small_sphere_in_water_um2_per_um3": {"400 to 700 nm": 18, "700 to 1350 nm": 6.3}, "mean_interband_ε2_from_800_to_2500_nm": 23}, "structure": {"cell": {"a": 4.448, "c": 3.597}, "sites": [["Y", "1a", 0, 0, 0], ["Zn", "1d", "1/3", "2/3", 0.5], ["Al", "1f", "2/3", "1/3", 0.5]], "relaxed_in": "r²SCAN", "starting_structure": "a calculated one from the Alexandria database"}, "ground_state": {"method": "r²SCAN", "program": "dft", "energy_above_hull_meV_per_atom": 0, "magnetic_order": "none"}, "notes_on_the_results": {"notes": ["The free electrons' plasma energy is 4.94 eV (4.6 across c and 5.5 along c). The plasmon is given for light polarised along c, where the crystal conducts best. That polarisation's ε₁ first rises through zero at 2.56 eV, but with an ε₂ of 8.2 that is too damped to count as a plasmon. The lowest zero that is sharp, or has little loss, is the plasmon at 13.76 eV.", "Up to 8 eV, the mean ε₂ of the transitions between bands has local peaks of 32 at 0.6 eV, 31 at 1.4 eV and 15 at 4.2 eV. For light polarised along c, the ε₂ of the transitions between bands first reaches 1 at 0.34 eV. A clear window, in which it stays under 1 just above the plasmon, is looked for only where the plasmon lies under 5 eV.", "At 633 nm, by axis, ε is −2.3 + 9.6i across c and −4.8 + 17i along c. Depending on the polarisation, it reflects 47% across c and 57% along c, a contrast of 10 points.", "Between 0.5 and 5 eV, a small sphere of it in water absorbs with its most prominent peak at 2.44 eV, where its cross-section for each volume is 22 μm² per μm³ and ε is −3.1 + 8.4i for the polarisation that absorbs most. By 5 eV that cross-section has risen further, to 62. The sphere's plasmon needs ε₁ near −3.5 and a small ε₂.", "From 2.96 eV to 4.13 eV, ε₁ is negative for one polarisation and positive for another, and that is the widest of several such stretches. But to count as hyperbolic it has to be larger in size than ε₂ in both, and no such range is 0.05 eV wide. Within that stretch it comes nearest at 3.84 eV, where ε is 3.1 + 15i across c and −2.1 + 11i along c."]}, "run_times": {"this_property": ["r²SCAN single point with independent-particle optics (3 atoms, 1,200 k-points, 38 bands, k·p interpolation between the k-points): 23 s on 4 vCPUs (AMD EPYC)."]}}